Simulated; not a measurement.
{"formula": "Ca8Pt2Bi", "space_group": "C2/m", "property": "relaxed structure and formation energy", "method": {"name": "r²SCAN", "program": "dft", "known_error": "On alloys and other crystals with few anions or none in our tests, it missed measured formation enthalpies by 0.05 eV per atom and volumes by 1.5% on average. Its competing phases and elements may have used any of our builds. Put on one zero, their energies agreed within 0.13 meV per atom in nine of ten, but about one magnetic run in fifty ended in another state."}, "notes": ["A learned potential took the relaxation's first steps, and DFT finished it. No distortion of lower symmetry was looked for, except any that an order of spins or orbitals brings, so the crystal may be unstable against one.", "The values with spin–orbit coupling rest on a further run, with no atom moved. All the others leave it out. In our tests on four compounds of Pb, formation energies lay 0.12 eV per atom below measured enthalpies on average without the coupling, and 0.03 below with it.", "The hull is built from a list of measured and predicted phases of these elements, in the same method. Most of those were relaxed by a learned potential and then loosely by DFT, which in a few left the potential's cell as it was.", "In our tests the cohesive energies of 22 transition metals missed by 0.4 eV per atom on average, and a compound carries its elements' errors in proportion.", "Without spin–orbit coupling, which lowers free atoms of Tl, Pb, Bi and Po, the cohesive energy is too high.", "The states at the Fermi level are averaged over about 0.1 eV.", "A label such as Ca1 counts that element's sites, in the structure's order.", "The formation energy is relative to fcc Ca, fcc Pt and rhombohedral Bi.", "Our list of phases has no other structure of this formula, so none was compared."], "values": {"formation_energy_eV_per_atom": -0.648, "energy_above_hull_meV_per_atom": 76, "cohesive_energy_eV_per_atom": 3.4, "band_gap_eV": 0.0, "states_at_fermi_level_per_eV_per_atom": 0.51, "unenhanced_sommerfeld_coefficient_mJ_per_K2_per_mol_of_atoms": 1.2, "density_g_per_cm3": 4.46, "volume_Å3_per_atom": 31.12, "magnetic_order": "none", "formation_energy_with_spin_orbit_eV_per_atom": -0.627, "band_gap_with_spin_orbit_eV": 0.0, "states_at_fermi_level_with_spin_orbit_per_eV_per_atom": 0.49, "dimensions_of_bonding": 3, "is_polar": false, "nearest_neighbours_Å": {"Ca–Pt": 2.97, "Ca–Bi": 3.33}, "neighbours": {"Ca1": "2 Pt at 2.97 Å (143° apart), 1 Bi at 3.33 Å and 8 Ca at 3.58 to 3.85 Å", "Ca2": "2 Pt at 3.05 Å (109° apart), 1 Bi at 3.47 Å and 6 Ca (2 at 3.52, 2 at 3.54 and 2 at 3.85 Å)", "Ca3": "2 Pt at 3.00 and 3.01 Å (111° apart), 7 Ca at 3.40 to 3.70 Å and 2 Bi at 3.77 and 3.85 Å", "Pt": "8 Ca at 2.97 to 3.05 Å [square antiprism]", "Bi": "12 Ca at 3.33 to 3.85 Å [cuboctahedron]"}, "lowest_mixture_of_other_formulas": [{"formula": "Ca5Pt2", "space_group": "C2/c", "share_of_atoms": 0.509, "formation_energy_eV_per_atom": -0.738, "structure_is_from": "the Materials Project"}, {"formula": "Ca2Bi", "space_group": "I4/mmm", "share_of_atoms": 0.273, "formation_energy_eV_per_atom": -0.932, "structure_is_from": "the Materials Project"}, {"formula": "Ca5Pt", "space_group": "Pnma", "share_of_atoms": 0.218, "formation_energy_eV_per_atom": -0.432, "structure_is_by_analogy": true}], "energy_above_that_mixture_meV_per_atom": 76}, "structure": {"cell": {"a": 9.247, "b": 13.501, "c": 5.631, "beta": 103.1}, "sites": [["Ca", "4g", 0, 0.2467, 0], ["Ca", "4i", 0.3827, 0, 0.2063], ["Ca", "8j", 0.1973, 0.1369, 0.5839], ["Pt", "4h", 0, 0.3157, 0.5], ["Bi", "2a", 0, 0, 0]], "relaxed_in": "r²SCAN", "before_relaxation": {"source": "a calculated one from the Alexandria database", "space_group": "C2/m", "cell": {"a": 9.236, "b": 13.542, "c": 5.688, "beta": 103.25}, "sites": [["Ca", "4g", 0, 0.2471, 0], ["Ca", "4i", 0.3835, 0, 0.2061], ["Ca", "8j", 0.1975, 0.1359, 0.5827], ["Pt", "4h", 0, 0.3161, 0.5], ["Bi", "2a", 0, 0, 0]]}}, "notes_on_the_results": {"notes": ["No lower state came from starting with parallel or opposed spins."]}, "run_times": {"relaxation_and_ground_state": ["The learned potential PET-MAD, first guess at the structure, which DFT may not use (11 atoms): 11 s on 4 vCPUs (AMD EPYC).", "r²SCAN single point, 3 runs (11 atoms): from 14 s (96 k-points, light settings) to 34 s (30 k-points, spin-polarised) on 4 vCPUs (Intel Xeon), summing to 67 s.", "r²SCAN single point, 8 runs: from 9 s (11 atoms, 96 k-points, spin-polarised, light settings) to 35 s (22 atoms, 4×4×4 k-mesh, spin-polarised, light settings) on 16 vCPUs (AMD EPYC), summing to 2.1 min.", "r²SCAN relaxation (11 atoms, 128 k-points, 5 steps): 17 s on 16 vCPUs (AMD EPYC).", "r²SCAN single point with band energies (11 atoms, 144 k-points, bands at 219 k-points): 13 s on 16 vCPUs (AMD EPYC).", "r²SCAN single point with density of states (11 atoms, 75 k-points, 600-point k-mesh for the density of states): 13 s on 16 vCPUs (AMD EPYC).", "r²SCAN+SOC single point with density of states (11 atoms, 75 k-points, 600-point k-mesh for the density of states): 61 s on 16 vCPUs (AMD EPYC).", "Together these used 67 vCPU-minutes."]}}